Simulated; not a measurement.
{"series": "Ions by the loss of OMe from MCl(OMe), in the gas", "what_changes": "the central atom, M", "about": "These values are gathered from the members' own records, and the series may have further members that aren't given here. A pair of members is compared in the methods that have both. The methods disagree on it if two put it in opposite orders, each by more than any stated margin, and it's otherwise too close to tell if one is within that margin. Signs are counted likewise. A percentage is null where the mean size is within the margin. Agreement between methods doesn't show that they're right.", "quantities": [{"quantity": "the threshold at 0 K of dissociative attachment, with the electron on what is lost, in eV", "methods_and_checks": ["A threshold is the least energy that an electron has to bring for the parts at rest, with no barrier or resonance calculated, and a negative one means that the step gives out energy. Single points in PySCF, in a triple-zeta basis with diffuse functions (quadruple zeta for CCSD(T)), on ωB97X-D3(BJ) structures, with a shared spin–orbit shift and, unless the value is vertical, zero-point energy. A member may never have been made. Each ion has the lowest form that any start reached. Other isomers weren't searched for, and may lie lower. Thresholds of attachment aren't checked against measurements."], "members": [{"member": "e⁻ + MgCl(OMe) → MgCl + OCH3⁻", "ωB97M-V": 2.57, "PBE0-D3(BJ)": 2.36, "r²SCAN-D4": 2.37, "B2GP-PLYP-D3(BJ)": 2.53, "CCSD(T)": 2.62}, {"member": "e⁻ + TiCl(OMe) → TiCl + OCH3⁻", "ωB97M-V": 3.28, "PBE0-D3(BJ)": 3.25, "r²SCAN-D4": 3.29, "B2GP-PLYP-D3(BJ)": 3.45, "CCSD(T)": 3.57}, {"member": "e⁻ + ZrCl(OMe) → ZrCl + OCH3⁻", "note": "The singlet of ZrCl(OMe) lies too close to its triplet to be sure of its spin. The doublet of ZrCl lies too close to its quartet to be sure of its spin.", "ωB97M-V": 3.71, "PBE0-D3(BJ)": 3.64, "r²SCAN-D4": 3.6, "B2GP-PLYP-D3(BJ)": 3.89, "CCSD(T)": 3.91}, {"member": "e⁻ + HfCl(OMe) → HfCl + OCH3⁻", "note": "In the reference determinant of B2GP-PLYP-D3(BJ), HfCl is a mixture of spins (⟨S²⟩ is 0.90, against 0.75 for a pure doublet), which makes B2GP-PLYP-D3(BJ) less sure.", "ωB97M-V": 3.85, "PBE0-D3(BJ)": 3.78, "r²SCAN-D4": 3.89, "B2GP-PLYP-D3(BJ)": 4.01, "CCSD(T)": 3.91}, {"member": "e⁻ + TaCl(OMe) → TaCl + OCH3⁻", "note": "The methods disagree on the spin of TaCl(OMe): the quartet is lower in PBE0-D3(BJ) and r²SCAN-D4, by up to 0.14 eV. The relaxed TaCl(OMe) is taken as the doublet in every method. The methods disagree on the spin of TaCl: the quintet is lower in PBE0-D3(BJ) and r²SCAN-D4, by up to 0.22 eV. The relaxed TaCl is taken as the triplet in every method. Its own record has more doubts.", "ωB97M-V": 3.9, "PBE0-D3(BJ)": 3.98, "r²SCAN-D4": 4.17, "B2GP-PLYP-D3(BJ)": 4.08, "CCSD(T)": 3.91}, {"member": "e⁻ + MoCl(OMe) → MoCl + OCH3⁻", "ωB97M-V": 2.04, "PBE0-D3(BJ)": 2.03, "r²SCAN-D4": 2.07, "B2GP-PLYP-D3(BJ)": 2.17, "CCSD(T)": 2.12}, {"member": "e⁻ + ZnCl(OMe) → ZnCl + OCH3⁻", "ωB97M-V": 1.96, "PBE0-D3(BJ)": 1.88, "r²SCAN-D4": 1.88, "B2GP-PLYP-D3(BJ)": 1.99, "CCSD(T)": 2.14}, {"member": "e⁻ + BCl(OMe) → BCl + OCH3⁻", "ωB97M-V": 2.53, "PBE0-D3(BJ)": 2.89, "r²SCAN-D4": 2.93, "B2GP-PLYP-D3(BJ)": 2.75, "CCSD(T)": 2.48}, {"member": "e⁻ + AlCl(OMe) → AlCl + OCH3⁻", "ωB97M-V": 1.11, "PBE0-D3(BJ)": 1.37, "r²SCAN-D4": 1.54, "B2GP-PLYP-D3(BJ)": 1.37, "CCSD(T)": 1.3}, {"member": "e⁻ + GaCl(OMe) → GaCl + OCH3⁻", "ωB97M-V": -0.12, "PBE0-D3(BJ)": 0.01, "r²SCAN-D4": 0.12, "B2GP-PLYP-D3(BJ)": 0.03, "CCSD(T)": -0.04}, {"member": "e⁻ + InCl(OMe) → InCl + OCH3⁻", "ωB97M-V": -0.49, "PBE0-D3(BJ)": -0.42, "r²SCAN-D4": -0.31, "B2GP-PLYP-D3(BJ)": -0.5, "CCSD(T)": -0.51}, {"member": "e⁻ + SiCl(OMe) → SiCl + OCH3⁻", "ωB97M-V": 3.36, "PBE0-D3(BJ)": 3.18, "r²SCAN-D4": 3.16, "B2GP-PLYP-D3(BJ)": 3.3, "CCSD(T)": 3.3}, {"member": "e⁻ + GeCl(OMe) → GeCl + OCH3⁻", "ωB97M-V": 2.41, "PBE0-D3(BJ)": 2.37, "r²SCAN-D4": 2.38, "B2GP-PLYP-D3(BJ)": 2.48, "CCSD(T)": 2.46}, {"member": "e⁻ + SnCl(OMe) → SnCl + OCH3⁻", "ωB97M-V": 1.92, "PBE0-D3(BJ)": 1.89, "r²SCAN-D4": 1.92, "B2GP-PLYP-D3(BJ)": 2.0, "CCSD(T)": 1.99}, {"member": "e⁻ + SeCl(OMe) → SeCl + OCH3⁻", "ωB97M-V": 0.79, "PBE0-D3(BJ)": 0.81, "r²SCAN-D4": 0.78, "B2GP-PLYP-D3(BJ)": 0.82, "CCSD(T)": 0.85}, {"member": "e⁻ + TeCl(OMe) → TeCl + OCH3⁻", "ωB97M-V": 0.67, "PBE0-D3(BJ)": 0.69, "r²SCAN-D4": 0.66, "B2GP-PLYP-D3(BJ)": 0.73, "CCSD(T)": 0.76}], "agreement": {"margin": 0.05, "all methods": {"on_each_member's_sign": {"agree": 15, "disagree": 1}, "on_each_pair's_order": {"agree": 111, "disagree": 2, "too_close_to_tell": 7}}, "PBE0-D3(BJ) against ωB97M-V": {"on_each_member's_sign": {"agree": 15, "disagree": 0, "too_close_to_tell": 1}, "on_each_pair's_order": {"agree": 115, "disagree": 1, "too_close_to_tell": 4}, "mean_difference": 0.0138, "mean_absolute_difference_as_percent_of_the_mean_size": 4.8, "mean_absolute_difference_in_changes_between_members_as_percent_of_their_mean_size": 10.0}, "r²SCAN-D4 against ωB97M-V": {"on_each_member's_sign": {"agree": 15, "disagree": 1}, "on_each_pair's_order": {"agree": 115, "disagree": 1, "too_close_to_tell": 4}, "mean_difference": 0.06, "mean_absolute_difference_as_percent_of_the_mean_size": 6.5, "mean_absolute_difference_in_changes_between_members_as_percent_of_their_mean_size": 13.4}, "B2GP-PLYP-D3(BJ) against ωB97M-V": {"on_each_member's_sign": {"agree": 15, "disagree": 0, "too_close_to_tell": 1}, "on_each_pair's_order": {"agree": 115, "disagree": 1, "too_close_to_tell": 4}, "mean_difference": 0.101, "mean_absolute_difference_as_percent_of_the_mean_size": 5.3, "mean_absolute_difference_in_changes_between_members_as_percent_of_their_mean_size": 6.9}, "CCSD(T) against ωB97M-V": {"on_each_member's_sign": {"agree": 15, "disagree": 0, "too_close_to_tell": 1}, "on_each_pair's_order": {"agree": 112, "disagree": 1, "too_close_to_tell": 7}, "mean_difference": 0.08, "mean_absolute_difference_as_percent_of_the_mean_size": 4.4, "mean_absolute_difference_in_changes_between_members_as_percent_of_their_mean_size": 6.6}}}, {"quantity": "the threshold at 0 K of dissociative ionisation, in eV", "methods_and_checks": ["A threshold is the least energy that an electron has to bring for the parts at rest, with no barrier or resonance calculated, and a negative one means that the step gives out energy. Single points in PySCF, in a triple-zeta basis with diffuse functions (quadruple zeta for CCSD(T)), on ωB97X-D3(BJ) structures, with a shared spin–orbit shift and, unless the value is vertical, zero-point energy. A member may never have been made. Each ion has the lowest form that any start reached. Other isomers weren't searched for, and may lie lower. The check that follows covers only the members that are marked as within it. On 16 measured thresholds of dissociative ionisation (of halomethanes, three hydrides and three carbonyls), ωB97M-V is off by a mean of 0.25 eV (2.1%), which passes the limit of 3% that was set beforehand, as do its trends."], "members": [{"member": "e⁻ + MgCl(OMe) → MgCl⁺ + OCH3 + 2 e⁻", "ωB97M-V": 11.66, "PBE0-D3(BJ)": 11.56, "r²SCAN-D4": 11.55, "B2GP-PLYP-D3(BJ)": 11.78, "CCSD(T)": 11.86}, {"member": "e⁻ + TiCl(OMe) → TiCl⁺ + OCH3 + 2 e⁻", "note": "ωB97M-V is 0.46 eV from CCSD(T) for this value, so the main value is unsure.", "ωB97M-V": 11.66, "PBE0-D3(BJ)": 11.69, "r²SCAN-D4": 11.86, "B2GP-PLYP-D3(BJ)": 11.91, "CCSD(T)": 12.11}, {"member": "e⁻ + ZrCl(OMe) → ZrCl⁺ + OCH3 + 2 e⁻", "note": "The singlet of ZrCl(OMe) lies too close to its triplet to be sure of its spin.", "ωB97M-V": 11.7, "PBE0-D3(BJ)": 11.64, "r²SCAN-D4": 11.66, "B2GP-PLYP-D3(BJ)": 11.85, "CCSD(T)": 11.93}, {"member": "e⁻ + HfCl(OMe) → HfCl⁺ + OCH3 + 2 e⁻", "note": "In ωB97M-V, HfCl⁺ is a mixture of spins (⟨S²⟩ is 0.39, against 0.00 for a pure singlet), and no energy is corrected for that.", "ωB97M-V": 12.3, "PBE0-D3(BJ)": 12.07, "r²SCAN-D4": 12.11, "B2GP-PLYP-D3(BJ)": 12.48, "CCSD(T)": 12.53}, {"member": "e⁻ + TaCl(OMe) → TaCl⁺ + OCH3 + 2 e⁻", "note": "The methods disagree on the spin of TaCl(OMe): the quartet is lower in PBE0-D3(BJ) and r²SCAN-D4, by up to 0.14 eV. The relaxed TaCl(OMe) is taken as the doublet in every method. In ωB97M-V, TaCl(OMe) is a mixture of spins (⟨S²⟩ is 0.96, against 0.75 for a pure doublet), and no energy is corrected for that.", "ωB97M-V": 12.97, "PBE0-D3(BJ)": 12.62, "r²SCAN-D4": 12.72, "B2GP-PLYP-D3(BJ)": 13.0, "CCSD(T)": 13.0}, {"member": "e⁻ + MoCl(OMe) → MoCl⁺ + OCH3 + 2 e⁻", "ωB97M-V": 11.5, "PBE0-D3(BJ)": 11.54, "r²SCAN-D4": 11.77, "B2GP-PLYP-D3(BJ)": 11.7, "CCSD(T)": 11.81}, {"member": "e⁻ + ZnCl(OMe) → ZnCl⁺ + OCH3 + 2 e⁻", "ωB97M-V": 12.3, "PBE0-D3(BJ)": 12.22, "r²SCAN-D4": 12.4, "B2GP-PLYP-D3(BJ)": 12.41, "CCSD(T)": 12.54}, {"member": "e⁻ + BCl(OMe) → BCl⁺ + OCH3 + 2 e⁻", "ωB97M-V": 13.93, "PBE0-D3(BJ)": 13.97, "r²SCAN-D4": 13.87, "B2GP-PLYP-D3(BJ)": 13.99, "CCSD(T)": 14.02}, {"member": "e⁻ + AlCl(OMe) → AlCl⁺ + OCH3 + 2 e⁻", "ωB97M-V": 11.86, "PBE0-D3(BJ)": 11.88, "r²SCAN-D4": 11.9, "B2GP-PLYP-D3(BJ)": 12.01, "CCSD(T)": 12.09}, {"member": "e⁻ + GaCl(OMe) → GaCl⁺ + OCH3 + 2 e⁻", "ωB97M-V": 11.26, "PBE0-D3(BJ)": 11.2, "r²SCAN-D4": 11.34, "B2GP-PLYP-D3(BJ)": 11.37, "CCSD(T)": 11.44}, {"member": "e⁻ + SiCl(OMe) → SiCl⁺ + OCH3 + 2 e⁻", "ωB97M-V": 11.95, "PBE0-D3(BJ)": 12.0, "r²SCAN-D4": 12.03, "B2GP-PLYP-D3(BJ)": 12.08, "CCSD(T)": 12.14}, {"member": "e⁻ + GeCl(OMe) → GeCl⁺ + OCH3 + 2 e⁻", "ωB97M-V": 11.18, "PBE0-D3(BJ)": 11.17, "r²SCAN-D4": 11.25, "B2GP-PLYP-D3(BJ)": 11.32, "CCSD(T)": 11.37}, {"member": "e⁻ + SnCl(OMe) → SnCl⁺ + OCH3 + 2 e⁻", "ωB97M-V": 10.54, "PBE0-D3(BJ)": 10.46, "r²SCAN-D4": 10.54, "B2GP-PLYP-D3(BJ)": 10.63, "CCSD(T)": 10.69}, {"member": "e⁻ + SeCl(OMe) → SeCl⁺ + OCH3 + 2 e⁻", "ωB97M-V": 11.58, "PBE0-D3(BJ)": 11.47, "r²SCAN-D4": 11.41, "B2GP-PLYP-D3(BJ)": 11.59, "CCSD(T)": 11.73}, {"member": "e⁻ + TeCl(OMe) → TeCl⁺ + OCH3 + 2 e⁻", "ωB97M-V": 11.02, "PBE0-D3(BJ)": 10.9, "r²SCAN-D4": 10.83, "B2GP-PLYP-D3(BJ)": 11.04, "CCSD(T)": 11.15}], "agreement": {"margin": 0.05, "all methods": {"on_each_member's_sign": {"agree": 15, "disagree": 0}, "on_each_pair's_order": {"agree": 94, "disagree": 4, "too_close_to_tell": 7}}, "PBE0-D3(BJ) against ωB97M-V": {"on_each_member's_sign": {"agree": 15, "disagree": 0}, "on_each_pair's_order": {"agree": 98, "disagree": 1, "too_close_to_tell": 6}, "mean_difference": -0.068, "mean_absolute_difference_as_percent_of_the_mean_size": 0.8, "mean_absolute_difference_in_changes_between_members_as_percent_of_their_mean_size": 13.4}, "r²SCAN-D4 against ωB97M-V": {"on_each_member's_sign": {"agree": 15, "disagree": 0}, "on_each_pair's_order": {"agree": 97, "disagree": 3, "too_close_to_tell": 5}, "mean_difference": -0.0113, "mean_absolute_difference_as_percent_of_the_mean_size": 1.0, "mean_absolute_difference_in_changes_between_members_as_percent_of_their_mean_size": 19.8}, "B2GP-PLYP-D3(BJ) against ωB97M-V": {"on_each_member's_sign": {"agree": 15, "disagree": 0}, "on_each_pair's_order": {"agree": 99, "disagree": 1, "too_close_to_tell": 5}, "mean_difference": 0.117, "mean_absolute_difference_as_percent_of_the_mean_size": 1.0, "mean_absolute_difference_in_changes_between_members_as_percent_of_their_mean_size": 8.8}, "CCSD(T) against ωB97M-V": {"on_each_member's_sign": {"agree": 15, "disagree": 0}, "on_each_pair's_order": {"agree": 96, "disagree": 1, "too_close_to_tell": 8}, "mean_difference": 0.2, "mean_absolute_difference_as_percent_of_the_mean_size": 1.7, "mean_absolute_difference_in_changes_between_members_as_percent_of_their_mean_size": 11.6}}}, {"quantity": "the threshold at 0 K of dissociative attachment, with the electron on what remains, in eV", "methods_and_checks": ["A threshold is the least energy that an electron has to bring for the parts at rest, with no barrier or resonance calculated, and a negative one means that the step gives out energy. Single points in PySCF, in a triple-zeta basis with diffuse functions (quadruple zeta for CCSD(T)), on ωB97X-D3(BJ) structures, with a shared spin–orbit shift and, unless the value is vertical, zero-point energy. A member may never have been made. Each ion has the lowest form that any start reached. Other isomers weren't searched for, and may lie lower. Thresholds of attachment aren't checked against measurements."], "members": [{"member": "e⁻ + MgCl(OMe) → MgCl⁻ + OCH3", "ωB97M-V": 2.41, "PBE0-D3(BJ)": 2.23, "r²SCAN-D4": 2.37, "B2GP-PLYP-D3(BJ)": 2.55, "CCSD(T)": 2.57}, {"member": "e⁻ + TiCl(OMe) → TiCl⁻ + OCH3", "ωB97M-V": 3.58, "PBE0-D3(BJ)": 3.65, "r²SCAN-D4": 3.8, "B2GP-PLYP-D3(BJ)": 3.82, "CCSD(T)": 3.82}, {"member": "e⁻ + ZrCl(OMe) → ZrCl⁻ + OCH3", "note": "The singlet of ZrCl(OMe) lies too close to its triplet to be sure of its spin. In the reference determinant of B2GP-PLYP-D3(BJ), ZrCl⁻ is a mixture of spins (⟨S²⟩ is 2.22, against 2.00 for a pure triplet), which makes B2GP-PLYP-D3(BJ) less sure.", "ωB97M-V": 4.05, "PBE0-D3(BJ)": 4.07, "r²SCAN-D4": 4.09, "B2GP-PLYP-D3(BJ)": 4.32, "CCSD(T)": 4.15}, {"member": "e⁻ + HfCl(OMe) → HfCl⁻ + OCH3", "ωB97M-V": 4.99, "PBE0-D3(BJ)": 4.64, "r²SCAN-D4": 4.68, "B2GP-PLYP-D3(BJ)": 5.15, "CCSD(T)": 5.07}, {"member": "e⁻ + TaCl(OMe) → TaCl⁻ + OCH3", "note": "The methods disagree on the spin of TaCl(OMe): the quartet is lower in PBE0-D3(BJ) and r²SCAN-D4, by up to 0.14 eV. The relaxed TaCl(OMe) is taken as the doublet in every method. In ωB97M-V, TaCl(OMe) is a mixture of spins (⟨S²⟩ is 0.96, against 0.75 for a pure doublet), and no energy is corrected for that.", "ωB97M-V": 4.23, "PBE0-D3(BJ)": 4.13, "r²SCAN-D4": 4.3, "B2GP-PLYP-D3(BJ)": 4.42, "CCSD(T)": 4.31}, {"member": "e⁻ + MoCl(OMe) → MoCl⁻ + OCH3", "note": "The quintet of MoCl⁻ lies too close to its septet to be sure of its spin.", "ωB97M-V": 2.38, "PBE0-D3(BJ)": 2.27, "r²SCAN-D4": 2.28, "B2GP-PLYP-D3(BJ)": 2.59, "CCSD(T)": 2.44}, {"member": "e⁻ + ZnCl(OMe) → ZnCl⁻ + OCH3", "ωB97M-V": 1.27, "PBE0-D3(BJ)": 1.19, "r²SCAN-D4": 1.22, "B2GP-PLYP-D3(BJ)": 1.38, "CCSD(T)": 1.53}, {"member": "e⁻ + BCl(OMe) → BCl⁻ + OCH3", "ωB97M-V": 4.12, "PBE0-D3(BJ)": 4.15, "r²SCAN-D4": 4.12, "B2GP-PLYP-D3(BJ)": 4.31, "CCSD(T)": 4.15}, {"member": "e⁻ + AlCl(OMe) → AlCl⁻ + OCH3", "ωB97M-V": 2.57, "PBE0-D3(BJ)": 2.48, "r²SCAN-D4": 2.6, "B2GP-PLYP-D3(BJ)": 2.78, "CCSD(T)": 2.7}, {"member": "e⁻ + GaCl(OMe) → GaCl⁻ + OCH3", "ωB97M-V": 1.18, "PBE0-D3(BJ)": 1.12, "r²SCAN-D4": 1.18, "B2GP-PLYP-D3(BJ)": 1.36, "CCSD(T)": 1.32}, {"member": "e⁻ + SiCl(OMe) → SiCl⁻ + OCH3", "ωB97M-V": 3.71, "PBE0-D3(BJ)": 3.26, "r²SCAN-D4": 3.18, "B2GP-PLYP-D3(BJ)": 3.64, "CCSD(T)": 3.61}, {"member": "e⁻ + GeCl(OMe) → GeCl⁻ + OCH3", "ωB97M-V": 2.65, "PBE0-D3(BJ)": 2.42, "r²SCAN-D4": 2.37, "B2GP-PLYP-D3(BJ)": 2.74, "CCSD(T)": 2.7}, {"member": "e⁻ + SnCl(OMe) → SnCl⁻ + OCH3", "ωB97M-V": 2.08, "PBE0-D3(BJ)": 1.89, "r²SCAN-D4": 1.86, "B2GP-PLYP-D3(BJ)": 2.2, "CCSD(T)": 2.17}, {"member": "e⁻ + SeCl(OMe) → SeCl⁻ + OCH3", "ωB97M-V": -0.14, "PBE0-D3(BJ)": -0.15, "r²SCAN-D4": -0.16, "B2GP-PLYP-D3(BJ)": -0.06, "CCSD(T)": -0.04}, {"member": "e⁻ + TeCl(OMe) → TeCl⁻ + OCH3", "ωB97M-V": -0.17, "PBE0-D3(BJ)": -0.19, "r²SCAN-D4": -0.19, "B2GP-PLYP-D3(BJ)": -0.04, "CCSD(T)": -0.02}], "agreement": {"margin": 0.05, "all methods": {"on_each_member's_sign": {"agree": 13, "disagree": 0, "too_close_to_tell": 2}, "on_each_pair's_order": {"agree": 97, "disagree": 2, "too_close_to_tell": 6}}, "PBE0-D3(BJ) against ωB97M-V": {"on_each_member's_sign": {"agree": 15, "disagree": 0}, "on_each_pair's_order": {"agree": 100, "disagree": 2, "too_close_to_tell": 3}, "mean_difference": -0.117, "mean_absolute_difference_as_percent_of_the_mean_size": 5.0, "mean_absolute_difference_in_changes_between_members_as_percent_of_their_mean_size": 8.9}, "r²SCAN-D4 against ωB97M-V": {"on_each_member's_sign": {"agree": 15, "disagree": 0}, "on_each_pair's_order": {"agree": 98, "disagree": 2, "too_close_to_tell": 5}, "mean_difference": -0.0807, "mean_absolute_difference_as_percent_of_the_mean_size": 4.9, "mean_absolute_difference_in_changes_between_members_as_percent_of_their_mean_size": 11.0}, "B2GP-PLYP-D3(BJ) against ωB97M-V": {"on_each_member's_sign": {"agree": 14, "disagree": 0, "too_close_to_tell": 1}, "on_each_pair's_order": {"agree": 99, "disagree": 1, "too_close_to_tell": 5}, "mean_difference": 0.15, "mean_absolute_difference_as_percent_of_the_mean_size": 6.0, "mean_absolute_difference_in_changes_between_members_as_percent_of_their_mean_size": 4.9}, "CCSD(T) against ωB97M-V": {"on_each_member's_sign": {"agree": 13, "disagree": 0, "too_close_to_tell": 2}, "on_each_pair's_order": {"agree": 100, "disagree": 1, "too_close_to_tell": 4}, "mean_difference": 0.105, "mean_absolute_difference_as_percent_of_the_mean_size": 4.5, "mean_absolute_difference_in_changes_between_members_as_percent_of_their_mean_size": 5.2}}}]}